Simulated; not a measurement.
{"formula": "SrZr2N3", "space_group": "Immm", "property": "relaxed structure and formation energy", "method": {"name": "r²SCAN", "program": "dft", "known_error": "On compounds other than oxides and halides in our tests, it missed measured formation enthalpies by 0.06 eV per atom and volumes by 1.6% on average. Its competing phases and elements may have used any of our builds. Put on one zero, their energies agreed within 0.13 meV per atom in nine of ten, but about one magnetic run in fifty ended in another state."}, "notes": ["A learned potential took the relaxation's first steps, and DFT finished it. No distortion of lower symmetry was looked for, except any that an order of spins or orbitals brings, so the crystal may be unstable against one.", "The hull is built from a list of measured and predicted phases of these elements, in the same method. Most of those were relaxed by a learned potential and then loosely by DFT, which in a few left the potential's cell as it was.", "In our tests the cohesive energies of 22 transition metals missed by 0.4 eV per atom on average, and a compound carries its elements' errors in proportion.", "The states at the Fermi level are averaged over about 0.1 eV.", "A label such as N1 counts that element's sites, in the structure's order.", "The formation energy is relative to fcc Sr (ferromagnetic in r²SCAN, unlike the real metal; the moments lower that metal by about 8 meV per Sr atom), ω-Zr (lower in r²SCAN than its usual form) and N₂ molecules."], "structure": {"cell": {"a": 3.607, "b": 4.493, "c": 11.161}, "sites": [["Sr", "2a", 0, 0, 0], ["Zr", "4i", 0, 0, 0.3133], ["N", "2c", 0.5, 0.5, 0], ["N", "4j", 0.5, 0, 0.2043]], "relaxed_in": "r²SCAN", "before_relaxation": {"source": "a guess, made by putting other elements into a known structure and scaling its cell", "space_group": "Immm", "cell": {"a": 3.614, "b": 4.477, "c": 11.252}, "sites": [["Sr", "2a", 0, 0, 0], ["Zr", "4i", 0, 0, 0.314], ["N", "2c", 0.5, 0.5, 0], ["N", "4j", 0.5, 0, 0.2057]]}}, "values": {"formation_energy_eV_per_atom": -1.643, "energy_above_hull_meV_per_atom": 59, "cohesive_energy_eV_per_atom": 6.23, "band_gap_eV": 0.0, "states_at_fermi_level_per_eV_per_atom": 0.36, "unenhanced_sommerfeld_coefficient_mJ_per_K2_per_mol_of_atoms": 0.85, "density_g_per_cm3": 5.73, "volume_Å3_per_atom": 15.07, "magnetic_order": "none", "dimensions_of_bonding": 3, "is_polar": false, "nearest_neighbours_Å": {"Zr–N": 2.08, "Sr–N": 2.88}, "neighbours": {"Sr": "8 N (4 at 2.88 and 4 at 2.91 Å) [SrN₈ cube]", "Zr": "5 N (1 at 2.08, 2 at 2.18 and 2 at 2.25 Å), 6 Zr (4 at 3.21 and 2 at 3.61 Å) and 5 Sr (1 at 3.50 and 4 at 3.56 Å) [ZrN₅ trigonal bipyramid]", "N1": "2 Zr at 2.08 Å (180° apart) and 4 Sr at 2.88 Å", "N2": "4 Zr (2 at 2.18 and 2 at 2.25 Å) and 2 Sr at 2.91 Å"}, "shortest_distances_of_other_pairs_Å": {"Sr–Sr": 3.61}, "lowest_mixture_of_other_formulas": [{"formula": "SrZrN2", "space_group": "P4/nmm", "share_of_atoms": 0.667, "formation_energy_eV_per_atom": -1.563, "structure_is_from": "the Materials Project"}, {"formula": "ZrN", "space_group": "P6_3/mmc", "share_of_atoms": 0.333, "formation_energy_eV_per_atom": -1.953, "structure_is_from": "our own calculations"}], "energy_above_that_mixture_meV_per_atom": 50}, "notes_on_the_results": {"notes": ["Through its 8 N, Sr shares faces with 2 Sr, edges with 2 Sr and 10 Zr, and corners with 4 Sr and 4 Zr. Through its 5 N, Zr shares edges with 5 Sr and 4 Zr, and corners with 2 Sr and 5 Zr (Zr–N–Zr 112 to 180°).", "The crystal lies 59 meV per atom above another structure of this formula, one from our own calculations in space group P-3m1. That structure has a formation energy of −1.702 eV per atom and 13.6 Å³ per atom, and is listed with 6 atoms in its primitive cell. On its own mesh of k-points, that structure's gap is zero in r²SCAN.", "The ZrN in the mixture lies 16 meV per atom below a measured form, which is in space group Fm-3m (COD 1538058).", "No lower state came from starting with parallel spins."]}, "run_times": {"relaxation_and_ground_state": ["The learned potential PET-MAD, first guess at the structure, which DFT may not use (6 atoms): 11 s on 4 vCPUs (AMD EPYC).", "r²SCAN single point, 5 runs (6 atoms): from 5 s (432 k-points, light settings) to 13 s (1,125 k-points) on 4 vCPUs (AMD EPYC), summing to 48 s.", "r²SCAN relaxation (6 atoms, 480 k-points, 6 steps): 16 s on 4 vCPUs (AMD EPYC).", "r²SCAN relaxation (6 atoms, 1,125 k-points, 4 steps): 11 s on 16 vCPUs (AMD EPYC).", "r²SCAN single point with band energies (6 atoms, 480 k-points, bands at 408 k-points): 7 s on 16 vCPUs (AMD EPYC).", "Together these used 9.8 vCPU-minutes."]}}